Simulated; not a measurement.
{"material": "amorphous Ge₄₂Sb₂₇Te₃₁", "family": "infrared chalcogenide glasses", "design": {"base": "Ge", "second": "Te", "second_percent": 31, "third": "Sb", "third_percent": 27, "fourth": null, "fourth_percent": 0}, "nominal_atomic_percent": {"Ge": 42.0, "Sb": 27.0, "Te": 31.0}, "method": "One cell of this glass, which learned potentials quenched from the melt and DFT then relaxed. One cell's values scatter about the glass's. The melts were cooled under a load, which was chosen to bring six trial glasses near their measured densities. So fast a quench leaves more disorder than a real glass has, and the composition may really crystallise or unmix. The cells were relaxed in r²SCAN+rVV10 at one k-point, without spin, first by VASP and then more tightly by our DFT code, which moved this cell's atoms by up to 0.06 Å. The density, the neighbours, the spectrum and HSE06's levels are our DFT code's, of the cells as it left them. The moduli, the formation energy and any dielectric constant are VASP's, of the cells as VASP had left them. A cell counts as relaxed if no force is over 0.15 eV/Å. A learned potential proposes how the ions follow a strain or a field, and directions in which it slides are pinned. That can leave one cell's modulus a fifth too high. The moduli are Voigt's averages, an upper bound. Neighbours are counted within 0.4 Å of the sum of their covalent radii but not across four-membered rings, and their means are over the atoms. The mean bond length averages each kind of bond's median. The formation energy is from the elements' crystals and molecules, whose runs had their own cutoff and k-meshes, with no correction. The electrons' responses are plain r²SCAN's. The spectrum is our DFT code's, of independent electrons on a 2×2×2 mesh, with the empty bands raised by HSE06's shift. Tauc's line is fitted where α is 100,000 to 400,000 per cm. The index is at 1550 nm, from that spectrum alone. The index leaves out the defects' absorption, below the Tauc gap or under 0.25 eV in r²SCAN. A nearly gapless cell's index can be a fifth from the others'. In plain r²SCAN this cell's gap is 0.34 eV at Γ, but 0.02 eV on the spectrum's mesh, so a gap at Γ overstates its band gap.", "check_against_measurements": {"summary": "Against measurements on chalcogenide films and glasses, this method's mean error, and its root-mean-square error in a change, were: density 3% low and 4% (32 cases, and 1 with no value); Young's modulus 14% low and 20% (32 cases); index 7% high and 11% (18 cases); dielectric constant κ 4% high and 24% (8 cases, and 2 with no value); Tauc gap 22% low and 29% (27 cases). Over amorphous materials of all sorts, they were 1% high and 2% for 50 bond lengths, and 1% high and 13% for 53 coordination numbers. Between like materials the Tauc gap did no better than predicting no change. There were too few cases to judge dielectric constant κ. No formation energy or thermal conductivity was compared. The check didn't have our DFT code's relaxation, spectra and levels, so the errors with those are untested.", "properties": {"density": {"bar": "met", "least_change_taken_as_resolved": "10%"}, "Young's modulus": {"bar": "missed, with an error in a change of 20%, against a bar of 13% and 44% for predicting no change", "least_change_taken_as_resolved": "22%"}, "refractive index": {"bar": "missed, with an error in a change of 11%, against a bar of 3.5% and 22% for predicting no change", "least_change_taken_as_resolved": "13%"}, "mean bond length": {"bar": "missed, with an error in a change of 2.7% among films, against a bar of 2% and 22% for predicting no change", "least_change_taken_as_resolved": "4%"}, "mean coordination number": {"bar": "missed, with an error in a change of 13% (15% among films), against a bar of 10% and 69% for predicting no change", "least_change_taken_as_resolved": "17%"}}, "failed": {"Tauc gap, between like materials": "an error in a change of 29%, against a bar of 9% and 24% for predicting no change"}}, "atoms_in_the_cell": {"Ge": 43, "Sb": 28, "Te": 32}, "density_g_per_cm3": 5.68, "youngs_modulus_gpa": null, "mean_coordination": 3.223, "mean_bond_length_angstrom": 2.699, "formation_energy_ev_per_atom": 0.098, "refractive_index": 5.091, "bulk_modulus_gpa": null, "shear_modulus_gpa": null, "hse06_gap_between_levels_at_gamma_ev": 0.459, "failures": ["It gave no response to a field. As VASP had left it, its gap in r²SCAN is under 0.25 eV, which is too narrow for a finite field."], "structure_from_the_learned_potential": {"cubic_cell_side_angstrom": 14.548, "positions_angstrom": {"Ge": [[4.241, 10.25, 1.928], [10.038, 5.779, 0.201], [9.226, 4.871, 3.968], [9.176, 8.946, 3.903], [5.315, 3.58, 3.903], [7.038, 5.481, 9.432], [11.014, 4.855, 7.375], [6.735, 12.607, 10.581], [13.726, 1.327, 6.184], [1.801, 10.453, 7.428], [14.052, 9.56, 11.179], [13.13, 8.632, 5.784], [10.672, 8.821, 5.886], [6.625, 4.812, 7.018], [3.471, 1.157, 6.683], [12.657, 5.32, 12.093], [5.219, 13.961, 11.987], [4.21, 4.582, 7.35], [14.131, 7.449, 7.704], [10.496, 11.179, 10.791], [1.397, 0.705, 0.643], [8.48, 2.116, 9.042], [10.565, 3.45, 9.315], [12.952, 9.643, 13.406], [12.618, 2.112, 9.662], [7.849, 6.186, 5.471], [14.397, 6.405, 0.936], [0.695, 4.286, 14.527], [4.909, 3.685, 0.036], [8.051, 7.588, 8.639], [9.671, 6.884, 6.986], [10.946, 11.114, 13.254], [0.265, 10.214, 0.398], [1.843, 8.195, 8.423], [5.576, 12.687, 14.07], [3.46, 12.174, 0.634], [6.728, 3.21, 10.543], [13.24, 3.381, 13.437], [6.623, 10.454, 13.554], [9.116, 13.188, 10.619], [13.433, 5.182, 7.087], [2.514, 9.797, 3.664], [4.017, 7.051, 7.964]], "Sb": [[9.73, 0.59, 12.334], [12.377, 8.199, 9.564], [9.861, 11.105, 6.912], [13.666, 13.926, 0.258], [7.01, 14.279, 1.075], [13.916, 7.297, 3.594], [4.824, 1.227, 2.537], [14.161, 11.027, 6.001], [0.412, 11.359, 2.951], [2.597, 13.828, 2.528], [12.317, 7.123, 13.973], [6.935, 6.216, 1.426], [12.207, 10.909, 8.624], [10.656, 3.149, 5.361], [6.017, 8.911, 7.359], [8.991, 14.153, 8.154], [9.887, 13.344, 0.043], [8.991, 11.153, 2.299], [10.347, 0.764, 2.224], [11.544, 12.588, 5.03], [1.409, 12.085, 13.416], [13.087, 1.004, 12.208], [2.035, 12.541, 9.068], [6.611, 8.276, 4.52], [1.809, 8.233, 11.138], [6.231, 10.009, 10.932], [3.006, 1.333, 13.062], [14.102, 12.183, 10.564]], "Te": [[13.005, 0.272, 2.936], [6.147, 11.568, 3.143], [10.18, 5.107, 11.277], [9.039, 9.477, 14.318], [0.105, 3.096, 8.145], [6.255, 13.125, 8.098], [13.569, 4.605, 4.521], [12.202, 0.039, 8.095], [1.232, 14.134, 6.322], [4.415, 2.678, 9.219], [10.54, 6.86, 2.762], [7.872, 2.555, 6.486], [7.965, 3.541, 2.145], [8.978, 8.935, 10.746], [9.038, 13.69, 4.2], [1.257, 2.887, 2.049], [11.946, 10.774, 2.816], [3.263, 10.932, 11.35], [6.935, 1.285, 13.074], [1.154, 0.894, 11.045], [3.7, 10.947, 5.705], [11.607, 3.632, 0.884], [4.271, 5.382, 2.098], [2.798, 4.239, 12.925], [5.339, 0.123, 5.064], [5.218, 8.584, 0.158], [0.197, 5.66, 10.658], [2.04, 7.364, 4.497], [1.72, 8.053, 0.216], [6.623, 5.336, 13.331], [4.799, 6.551, 10.399], [2.834, 3.505, 5.391]]}}, "structure_relaxed_by_dft": {"cubic_cell_side_angstrom": 14.587, "positions_angstrom": {"Ge": [[4.4, 10.185, 2.004], [10.043, 5.981, 0.097], [9.185, 4.912, 3.926], [9.074, 9.028, 3.972], [5.291, 3.569, 3.934], [7.08, 5.427, 9.452], [11.048, 4.957, 7.339], [6.845, 12.624, 10.558], [13.666, 1.199, 6.295], [1.707, 10.476, 7.452], [14.105, 9.49, 11.209], [13.137, 8.675, 5.784], [10.674, 8.92, 5.881], [6.704, 4.797, 7.031], [3.567, 1.166, 6.753], [12.71, 5.255, 12.105], [5.188, 13.836, 11.953], [4.291, 4.624, 7.307], [14.164, 7.471, 7.683], [10.607, 11.159, 10.859], [1.475, 0.525, 0.624], [8.602, 2.134, 9.0], [10.646, 3.52, 9.276], [13.033, 9.599, 13.45], [12.758, 2.332, 9.836], [7.864, 6.216, 5.484], [14.524, 6.258, 1.035], [0.717, 4.173, 14.544], [4.782, 3.674, 0.112], [8.052, 7.566, 8.649], [9.69, 6.967, 6.956], [11.163, 11.293, 13.352], [0.383, 10.085, 0.371], [1.81, 8.221, 8.485], [5.657, 12.703, 14.109], [3.602, 12.082, 0.679], [6.796, 3.106, 10.489], [13.218, 3.345, 13.548], [6.826, 10.523, 13.626], [9.245, 13.239, 10.685], [13.462, 5.235, 6.972], [2.596, 9.776, 3.677], [4.019, 7.062, 8.048]], "Sb": [[9.641, 0.778, 12.325], [12.428, 8.128, 9.57], [9.889, 11.198, 6.926], [13.704, 13.895, 0.3], [6.974, 14.343, 1.096], [13.788, 7.488, 3.502], [4.72, 1.27, 2.481], [14.157, 11.065, 5.923], [0.545, 11.339, 2.894], [2.629, 13.693, 2.552], [12.483, 7.067, 14.041], [6.903, 6.274, 1.356], [12.262, 10.854, 8.62], [10.665, 3.235, 5.345], [5.979, 8.929, 7.424], [9.175, 14.222, 8.2], [9.763, 13.617, 0.061], [8.912, 11.242, 2.382], [10.207, 0.93, 2.27], [11.553, 12.697, 5.066], [1.599, 11.972, 13.464], [12.991, 0.93, 12.502], [1.958, 12.581, 9.104], [6.523, 8.276, 4.618], [1.786, 8.106, 11.226], [6.404, 10.024, 11.019], [3.016, 1.248, 13.028], [14.067, 12.14, 10.583]], "Te": [[12.953, 0.591, 2.726], [6.083, 11.722, 3.344], [10.222, 5.15, 11.305], [9.237, 9.62, 14.4], [0.068, 3.142, 8.027], [6.344, 13.185, 8.065], [13.59, 4.771, 4.381], [12.376, 0.054, 8.461], [1.272, 14.204, 6.41], [4.386, 2.798, 9.244], [10.467, 6.956, 2.749], [7.977, 2.553, 6.428], [7.869, 3.57, 2.149], [9.029, 8.87, 10.772], [8.976, 13.775, 4.24], [1.476, 2.752, 1.994], [11.879, 11.057, 2.778], [3.242, 10.894, 11.39], [6.801, 1.294, 12.996], [0.969, 0.809, 11.221], [3.66, 10.977, 5.777], [11.373, 3.677, 0.777], [4.251, 5.454, 2.128], [2.778, 4.183, 12.896], [5.424, 0.261, 5.03], [5.297, 8.633, 0.068], [0.206, 5.553, 10.64], [1.904, 7.425, 4.487], [1.805, 7.899, 0.178], [6.643, 5.197, 13.386], [4.85, 6.522, 10.478], [2.821, 3.488, 5.446]]}}, "structure_as_vasp_had_left_it": {"cubic_cell_side_angstrom": 14.602, "positions_angstrom": {"Ge": [[4.401, 10.202, 2.01], [10.053, 5.942, 0.095], [9.2, 4.912, 3.928], [9.091, 9.039, 3.973], [5.304, 3.572, 3.94], [7.082, 5.435, 9.457], [11.058, 4.96, 7.354], [6.845, 12.636, 10.573], [13.686, 1.214, 6.293], [1.711, 10.496, 7.457], [14.117, 9.51, 11.221], [13.154, 8.686, 5.786], [10.688, 8.928, 5.886], [6.704, 4.803, 7.032], [3.585, 1.162, 6.77], [12.729, 5.255, 12.117], [5.188, 13.86, 11.966], [4.286, 4.63, 7.309], [14.179, 7.485, 7.692], [10.604, 11.165, 10.867], [1.489, 0.535, 0.629], [8.597, 2.136, 9.017], [10.651, 3.516, 9.291], [13.039, 9.607, 13.465], [12.767, 2.322, 9.849], [7.871, 6.222, 5.482], [14.533, 6.257, 1.034], [0.73, 4.181, 14.542], [4.803, 3.687, 0.103], [8.053, 7.575, 8.649], [9.699, 6.974, 6.962], [11.157, 11.292, 13.363], [0.363, 10.093, 0.39], [1.81, 8.239, 8.496], [5.652, 12.714, 14.122], [3.594, 12.103, 0.688], [6.789, 3.118, 10.513], [13.248, 3.335, 13.551], [6.82, 10.527, 13.642], [9.248, 13.252, 10.69], [13.477, 5.242, 6.993], [2.595, 9.783, 3.684], [4.016, 7.074, 8.047]], "Sb": [[9.665, 0.772, 12.336], [12.44, 8.126, 9.592], [9.887, 11.213, 6.924], [13.739, 13.906, 0.308], [6.99, 14.345, 1.097], [13.792, 7.48, 3.503], [4.742, 1.266, 2.48], [14.175, 11.085, 5.916], [0.541, 11.365, 2.92], [2.64, 13.727, 2.572], [12.486, 7.069, 14.056], [6.914, 6.296, 1.366], [12.256, 10.856, 8.632], [10.686, 3.234, 5.354], [5.981, 8.946, 7.424], [9.175, 14.237, 8.2], [9.794, 13.614, 0.061], [8.925, 11.259, 2.377], [10.226, 0.937, 2.266], [11.572, 12.714, 5.066], [1.574, 11.988, 13.494], [13.013, 0.909, 12.513], [1.958, 12.613, 9.108], [6.53, 8.289, 4.612], [1.798, 8.136, 11.246], [6.392, 10.03, 11.028], [3.035, 1.258, 13.042], [14.068, 12.165, 10.582]], "Te": [[12.971, 0.578, 2.751], [6.104, 11.752, 3.337], [10.236, 5.153, 11.324], [9.23, 9.612, 14.416], [0.071, 3.146, 8.046], [6.339, 13.188, 8.075], [13.604, 4.761, 4.399], [12.379, 0.05, 8.449], [1.274, 14.222, 6.422], [4.378, 2.809, 9.258], [10.484, 6.956, 2.746], [7.983, 2.554, 6.434], [7.886, 3.577, 2.137], [9.026, 8.871, 10.781], [8.988, 13.786, 4.238], [1.484, 2.771, 1.991], [11.904, 11.063, 2.777], [3.244, 10.93, 11.412], [6.826, 1.293, 13.024], [0.981, 0.803, 11.235], [3.669, 10.989, 5.781], [11.438, 3.672, 0.804], [4.26, 5.459, 2.131], [2.798, 4.202, 12.894], [5.44, 0.25, 5.034], [5.285, 8.638, 0.072], [0.214, 5.573, 10.656], [1.904, 7.425, 4.492], [1.797, 7.913, 0.181], [6.658, 5.233, 13.398], [4.849, 6.539, 10.483], [2.826, 3.478, 5.444]]}}, "notes_on_the_results": {"why_null": "Values of youngs_modulus_gpa, bulk_modulus_gpa and shear_modulus_gpa that aren't known to be sound are left out."}, "run_times": ["melt and quench on a learned NEP in LAMMPS, and an anneal on PET-MAD-S 1.6, 6 runs (97 to 103 atoms): 805 to 1,559 s each on 4 vCPUs (AMD EPYC, Intel Xeon).", "r²SCAN+rVV10 relaxation in our DFT code, 6 runs (97 to 103 atoms): 53 to 194 s each on 8 vCPUs (AMD EPYC).", "r²SCAN optical spectrum and HSE06 levels in our DFT code, 6 runs (97 to 103 atoms): 102 to 197 s each on 16 vCPUs (AMD EPYC, Intel Xeon)."]}